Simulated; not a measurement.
{"formula": "DyAgSe2", "space_group": "I4_1md", "property": "surface energy and band edges", "of": {"face": "(1 0 0)", "termination": "DyAgSe2, with DyAgSe2 at 2.83 Å beneath it as cut"}, "method": {"name": "r²SCAN on a slab, with HSE06 for the band edges that are marked so", "program": "our DFT code", "known_error": "In our tests on ten faces, ionisation energies were on average 0.4 eV off in HSE06 and 0.8 in r²SCAN, and up to 1.1 and 1.7 too low (MgO), and seven faces' affinities 0.3 and 0.4 eV off on average, and up to 0.9 and 1.2; the surface energy is untested."}, "notes": ["The band edges are the crystal's own, and leave out the face's states in the gap.", "The cut breaks 5.7 Ag–Se (2.84 to 2.91 Å) and 5.7 Dy–Se (2.83 to 2.84 Å) bonds per nm², for the two new faces together.", "The band edges leave out the 4f levels of Dy, which may really lie in the gap and set the ionisation energy or the affinity.", "The slab is bare and stoichiometric. A learned potential (PET-OMat) chose its cut and starting positions, from which r²SCAN relaxed it, with its middle held. A reconstruction may have been missed.", "The remaining notes are on the crystal's structure and ground state.", "A real form can lie above another if it is made at high pressure or temperature. DFT can also misrank two forms, as r²SCAN puts rutile above anatase, and hcp Co above bcc.", "Dy is calculated as trivalent, with its 4f electrons held in the core, so their moment and levels are left out. Its PAW file is pslibrary's, regenerated with an added f projector that was set by agreement with VASP.", "r²SCAN puts Cu's and Ag's filled d levels too high, so such a compound's gap is typically 0.6 to 1.1 eV too narrow, and can close."], "caution": "Some of these results are doubtful; see the notes after them.", "values": {"surface_energy_J_per_m2": 0.4, "ionisation_energy_eV": 4.18, "electron_affinity_eV": 3.2, "ionisation_energy_hse06_eV": 4.47, "electron_affinity_hse06_eV": 3.05, "gap_at_face_eV": 0.83, "empty_surface_states_below_conduction_bottom_eV": 0.16, "tensile_surface_stress_averaged_over_directions_N_per_m": 1.6, "outer_atoms_move_out_from_slab_middle_A": {"Se": {"least": 0.07, "greatest": 0.41}, "Dy": -0.11, "Ag": {"least": -0.59, "greatest": -0.24}}}, "structure": {"cell": {"a": 5.655, "c": 12.314}, "sites": [["Ag", "4a", 0, 0, 0], ["Dy", "4a", 0, 0, 0.4644], ["Se", "4a", 0, 0, 0.2303], ["Se", "4a", 0, 0, 0.6951]], "relaxed_in": "r²SCAN", "starting_structure": "a calculated one from the Materials Project", "slab": {"atoms": 48, "thickness_A": 17.0, "surface_cell": {"a": 5.65, "b": 12.31, "gamma": 90.0}}}, "ground_state": {"method": "r²SCAN", "program": "our DFT code", "energy_above_hull_meV_per_atom": 37, "magnetic_order_without_4f_moments": "none"}, "notes_on_the_results": {"notes": ["Relaxing forms new Ag–Ag bonds of 3.13 Å.", "Relaxed in a learned potential, the crystal itself gains a little by distorting, which may have lowered this surface energy by up to 0.03 J/m².", "The surface stress isn't converged with thickness: a thinner slab gives 1.1 N/m.", "The remaining notes are on the crystal's structure and ground state.", "The crystal lies 37 meV per atom above another structure of this formula, one built by analogy with a form of DyAgTe₂, in space group P-42_1m."]}, "run_times": {"this_property": ["The learned potential PET-OMat, first guess at the structure, which DFT may not use (8 atoms): 11 s on 4 vCPUs (AMD EPYC).", "The learned potential PET-OMat, screening and relaxations of candidate slabs, 5 runs (at most 128 atoms): from 53 s (1 face) to 7.2 min (13 faces) on 16 vCPUs, summing to 16 min.", "Our DFT code, r²SCAN single point, 16 runs: from 14 s (32 atoms, 16 k-points, cell with vacuum) to 13 min (48 atoms, 50 k-points, cell with vacuum) on 16 vCPUs, summing to 71 min.", "Our DFT code, r²SCAN single point, 10 runs: from 19 s (8 atoms, 80 k-points) to 4.9 min (8 atoms, 1,000 k-points) on 4 vCPUs (Intel Xeon), summing to 11 min.", "Our DFT code, r²SCAN relaxation in a fixed cell, 2 runs (6 k-points, cell with vacuum): 39 s (32 atoms, 6 steps) and 46 s (48 atoms, 8 steps) on 16 vCPUs.", "Our DFT code, r²SCAN single point with band energies (48 atoms, 8 k-points, bands at 18 k-points, cell with vacuum): 80 s on 16 vCPUs (AMD EPYC).", "Our DFT code, r²SCAN single point with band energies, 2 runs (8 atoms, bands at 1 k-point): 10 s (32 k-points) and 11 s (75 k-points) on 4 vCPUs (Intel Xeon).", "Our DFT code, HSE06 single point with band energies (8 atoms, 75 k-points, bands at 2 k-points): 45 s on 16 vCPUs (AMD EPYC).", "Our DFT code, HSE06 single point (32 atoms, 3 k-points, cell with vacuum): 6.8 min on 16 vCPUs (AMD EPYC).", "Together these used 27 vCPU-hours.", "These runs were for 8 cuts of its faces together."]}}